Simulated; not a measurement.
{"formula": "GdNiSb", "space_group": "F-43m", "property": "Mössbauer parameters", "of": {"nucleus": "121Sb"}, "method": {"name": "r²SCAN", "program": "dft", "known_error": "In our tests its isomer shifts missed 16 measured ones by 0.5 mm/s on average, and its quadrupole couplings missed 83 measured ones of various elements, three of them Sb's, by 10% in the median."}, "notes": ["The parameters are for atoms at rest. Velocities are for the γ ray of 37.13 keV. The coupling is eQVzz, for the ground level's tabulated quadrupole moment Q of −543 mb (Stone, IAEA, INDC(NDS)-0833, 2021).", "The hyperfine field rests on the calculated magnetic order, leaves out its orbital and dipolar parts, and isn't given as a value. At Sb in Pd₂MnSb it was 15% too large (Phys. Rev. C 13, OSTI 7362589).", "The isomer shift is against InSb, from the density at the nucleus by a straight line that is fitted to the measured shifts of 16 sites. In our tests that line put InSb itself at +0.47 mm/s, and not at zero. How well it ranks similar crystals hasn't been tested.", "Spin–orbit coupling is left out, which can move the gradients at and beside Gd and Sb. In our tests it moved some heavy elements' by next to nothing, and Bi's in Bi₂Se₃ by over half.", "The gradients are those of the magnetic state, whose order, uneven filling of the orbitals or slight distortion can give a site a gradient or an asymmetry that the structure's symmetry forbids.", "The remaining notes are on the crystal's structure and ground state.", "r²SCAN can choose the wrong magnetic order, or give one to a crystal that really has none."], "caution": "The crystal's structure or ground state is in some doubt; see the notes after the results.", "values": {"sites": {"Sb": {"isomer_shift_mm_per_s": 1.94, "quadrupole_coupling_mm_per_s": 0.03, "Vzz_1e21_V_per_m2": -0.069, "asymmetry": 0, "Vzz_axis": "along ⟨111⟩ (towards a neighbouring Ni)", "contact_hyperfine_field_T": null}}}, "structure": {"cell": {"a": 6.374}, "sites": [["Gd", "4a", 0, 0, 0], ["Ni", "4c", 0.25, 0.25, 0.25], ["Sb", "4b", 0.5, 0.5, 0.5]], "relaxed_in": "r²SCAN", "starting_structure": "a calculated one from the Materials Project"}, "ground_state": {"method": "r²SCAN", "program": "dft", "energy_above_hull_meV_per_atom": 0, "magnetic_order": "antiferromagnetic"}, "notes_on_the_results": {"notes": ["At Sb the calculation gives a contact hyperfine field of size 4.0 T.", "By Löwdin's projections, Sb's valence shell holds 1.50 s and 3.79 p electrons, of which the p orbital along the axis of Vzz holds 1.26 electrons, and the two across it 1.26 each on average. These counts move charge from anions to cations, so they compare only between sites with like neighbours, and to about 0.03 electron. In our tests an imbalance of under 0.2 electron followed the gradient poorly. In a few test crystals an s electron was worth about −19 mm/s of shift, and a p electron +1.", "The structure's symmetry would allow no gradient at Sb, but the magnetic order, or a distortion too slight to be shown, breaks that symmetry.", "The remaining notes are on the crystal's structure and ground state.", "Learned potentials relaxed some other structures of this formula and put them higher, and DFT didn't calculate them, so one may still be lower.", "Without spin–orbit coupling, a narrow gap in r²SCAN of a compound of Sb, Te, Hg or Tl can be too wide as well as too narrow."]}, "run_times": {"this_property": ["r²SCAN single point with electric field gradients (6 atoms, 256 k-points, spin-polarised): 51 s on 4 vCPUs (AMD EPYC).", "r²SCAN single point (6 atoms, 256 k-points, spin-polarised): 51 s on 4 vCPUs (AMD EPYC).", "Together these used 6.8 vCPU-minutes."]}}